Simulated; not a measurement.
{"formula": "HfZrMnIr", "space_group": "F-43m", "property": "pair of antisites", "of": {"defect": "Hf and Zr on each other's sites", "charge": 0}, "method": {"name": "r²SCAN supercell, relaxed in a fixed cell", "program": "dft", "known_error": "It wasn't checked against measurement; in our tests larger cells changed it by up to 0.52 eV, and may change it by more where the two atoms aren't neighbours or leave their sites."}, "notes": ["Two nearby atoms of unlike elements, from among Hf, Ir, Mn and Zr, were exchanged in a supercell of 64 atoms that repeats every 11.2 Å, and all atoms were relaxed in the fixed cell.", "The values leave out spin–orbit coupling."], "values": {"energy_to_exchange_two_nearby_atoms_eV": 0.0}, "structure": {"cell": {"a": 6.443}, "sites": [["Hf", "4a", 0, 0, 0], ["Zr", "4b", 0.5, 0.5, 0.5], ["Mn", "4c", 0.25, 0.25, 0.25], ["Ir", "4d", 0.75, 0.75, 0.75]], "relaxed_in": "r²SCAN", "starting_structure": "a calculated one from the Alexandria database"}, "ground_state": {"method": "r²SCAN", "program": "dft", "energy_above_hull_meV_per_atom": 94, "magnetic_order": "none"}, "notes_on_the_results": {"notes": ["The cheapest pair is Hf–Zr (3.22 Å), whose exchange takes 0.00 eV.", "The mean distance to the atoms that were nearest to each site goes from 2.79 to 2.80 Å with Zr on Hf's site (4 Mn and 4 Ir) and from 2.79 to 2.78 Å with Hf on Zr's site (4 Mn and 4 Ir).", "A learned potential (PET-OMat) gave DFT its first guesses, and found no other low minimum by pushing the atoms around this pair, leaving aside any in which it goes back. Also relaxed: Ir–Mn (3.22 Å), 0.25 eV higher. That comparison is only on the relaxation's coarser k-points. Further pairs were relaxed only with that potential, which puts Mn–Zr (2.79 Å), Hf–Mn (2.79 Å), Hf–Ir (2.79 Å) and Ir–Zr (2.79 Å) higher, though it can misrank them."]}, "run_times": {"this_property": ["The learned potential PET-OMat, relaxations of a supercell with an antisite pair (64 atoms, 6 defect positions): 17 s on 16 vCPUs (Intel Xeon).", "r²SCAN relaxation in a fixed cell, 3 runs (64 atoms, 3×3×3 k-mesh): from 66 s (3 steps) to 4.2 min (4 steps) on 16 vCPUs (Intel Xeon), summing to 8.2 min.", "r²SCAN single point, 5 runs (64 atoms): from 1.8 min (3×3×3 k-mesh, spin-polarised) to 8.6 min (6×6×6 k-mesh) on 16 vCPUs, summing to 22 min.", "r²SCAN single point, 2 runs (4 atoms): 3 s (432 k-points) and 7 s (3,456 k-points) on 4 vCPUs (AMD EPYC).", "Together these used 8.2 vCPU-hours.", "Its runs, timed or not, include those on the perfect crystal."]}}